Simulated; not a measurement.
{"formula": "P", "space_group": "P-3m1", "property": "dielectric response", "method": {"name": "r²SCAN perturbation theory for the field, and r²SCAN+rVV10 finite displacements for the vibrations, at 0 K", "program": "dft", "known_error": "In our tests against measurements, in r²SCAN, electronic permittivities of main-group and closed-shell compounds were typically 4% too high (65 crystals), and static ones under 20 were 4% off (85, mostly measured at room temperature)."}, "notes": ["The Born charges are zero by symmetry.", "In our tests on crystals that have gaps under 1.5 eV and no Pb or Bi, the electronic permittivity was up to 40% off.", "The indices and the reflectance, at normal incidence, hold well below the gap and above the vibrations, and the polarisability is by Clausius and Mossotti's relation. A single permittivity is a mean over directions, and the single index and the reflectance follow from the mean electronic permittivity. The principal indices are listed lowest first, and the birefringence is their spread.", "Tensors have x along a and y in the plane of a and b."], "caution": "The crystal's structure or ground state is in some doubt; see the notes after the results.", "structure": {"cell": {"a": 3.27, "c": 4.658}, "sites": [["P", "2d", "1/3", "2/3", 0.1317]], "relaxed_in": "r²SCAN+rVV10", "starting_structure": "a calculated one from the Alexandria database"}, "values": {"static_permittivity": 8.85, "electronic_permittivity": 8.85, "ionic_permittivity": 0.0, "refractive_index": 2.97, "principal_refractive_indices": [2.286, 3.265, 3.265], "birefringence": 0.979, "reflectance_below_the_gap": 0.247, "electronic_polarisability_Å3_per_formula_unit": 3.72, "static_permittivity_tensor": [[10.7, 0, 0], [0, 10.7, 0], [0, 0, 5.23]], "electronic_permittivity_tensor": [[10.7, 0, 0], [0, 10.7, 0], [0, 0, 5.23]], "born_charges_e": [{"site": "P", "mean": 0.0}], "infrared_active_frequencies_cm-1": [], "permittivity_that_each_adds": [], "other_optical_frequencies_cm-1": [439, 545], "highest_polar_longitudinal_frequency_cm-1": null}, "measured": ["Measured on P (I-43m): refractive index 2.117 (at 589 nm, optically isotropic form).", "Measured on P (I-43m): refractive index 2.1442 (at 589 nm, isotropic form).", "Measured on P (cubic): refractive index 2.12 (at 589 nm).", "Measured on P (black phosphorus, Cmce): size of the birefringence 0.245 (at 520 nm).", "Measured on P (yellow, I-43m): static permittivity 4.1 (298 K).", "Measured on P (yellow (white) phosphorus, I-43m): static permittivity 4.1.", "Measured on P (white, alpha-P4, I-43m): static permittivity 4.1 (293 K)."], "ground_state": {"method": "r²SCAN+rVV10", "program": "dft", "energy_above_hull_meV_per_atom": 53, "magnetic_order": "none"}, "notes_on_the_results": {"notes": ["No vibration is polar, so the static permittivity is the electronic one.", "The listed frequencies are harmonic, at Γ, with each degenerate set given once. Stability away from Γ wasn't calculated.", "The structure's symmetry forbids piezoelectricity.", "The remaining notes are on the crystal's structure and ground state.", "The crystal lies 53 meV per atom above another structure of this formula, in space group P2/c.", "In r²SCAN+rVV10, a gap as narrow as this crystal's is often half the real one, or less."]}, "run_times": {"this_property": ["r²SCAN+rVV10 finite-difference Γ-point phonons with their ground state (2 atoms, 384 k-points): 11 s on 4 vCPUs (Intel Xeon).", "r²SCAN DFPT permittivity and Born charges with their ground state (2 atoms, 384 k-points, 1,521-point k-mesh for the density and further k-points of its own for the field's response): 24 s on 4 vCPUs (Intel Xeon).", "Together these used 2.3 vCPU-minutes."]}}